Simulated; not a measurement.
{"formula": "Ge3N4", "space_group": "Fd-3m", "property": "point defect", "of": {"defect": "interstitial Ge"}, "method": {"name": "r²SCAN supercell at one k-point, searched from several starting structures in PBEsol, relaxed in VASP, given its energies by single points in our DFT code, corrected for its size, and set against HSE06's band edges", "program": "VASP 6.6.1 for the supercells' structures, with our DFT code for their energies, our DFT code for the band edges and the permittivity, and pydefect 0.10.1 for the correction", "known_error": "This sort of defect wasn't checked systematically, but donors' levels deeper than 0.1 eV were 0.4 eV from measured ones on average, and anion vacancies' 0.6 eV; formation energies were 0.5 eV off for Schottky and Frenkel pairs, nearly all in halides, and a like calculation of neutral oxygen vacancies was 0.8 eV off. All those tests but the oxygen vacancies' had VASP's energies for the supercells, and not our DFT code's. The cells weren't relaxed again in our DFT code, which would usually change the energies only slightly."}, "notes": ["The remaining notes are on the crystal's structure and ground state.", "The gap in r²SCAN is typically 20 to 30% too narrow, by our tests."], "caution": "Some of these results are doubtful; see the notes after them.", "values": {"host_band_gap_eV": 3.44, "stable_charges": [4, 2, 0], "further_charges_may_be_stable": true, "transition_levels": [{"charges": "+4/+2", "above_valence_band_eV": 1.42, "below_conduction_band_eV": 2.02}, {"charges": "+2/0", "above_valence_band_eV": 2.81, "below_conduction_band_eV": 0.63}], "formation_energy_with_fermi_level_at_valence_band_top_eV": {"+4": 0.23, "+3": 2.39, "+2": 3.08, "0": 8.7}, "formation_energy_with_fermi_level_in_mid_gap_eV": 6.52, "growth_for_these_energies": {"chemical_potentials_from_elements_at_0_K_eV": {"Ge": 0.0}, "in_equilibrium_with": ["elemental Ge"]}}, "structure": {"origin_choice": 2, "cell": {"a": 8.215}, "sites": [["Ge", "8a", 0.125, 0.125, 0.125], ["Ge", "16d", 0.5, 0.5, 0.5], ["N", "32e", 0.2581, 0.2581, 0.2581]], "relaxed_in": "r²SCAN", "starting_structure": "a calculated one from the Materials Project"}, "ground_state": {"method": "r²SCAN", "program": "our DFT code", "energy_above_hull_meV_per_atom": 108, "magnetic_order": "none"}, "notes_on_the_results": {"notes": ["Charges from +4 to 0 were calculated, in a supercell of 84 atoms whose images lie 10.1 Å apart. There, at one mean-value k-point, away from Γ, VASP relaxed 22 defect structures with PBEsol, and then, with r²SCAN, the best at each charge that the defect held. A relaxation stops, often at its first step in the second functional, once it is predicted to gain under 4 meV more in the first or 8 meV in the second, and that gain is counted. One that runs out of steps may have up to 50 meV left. The size correction (after Kumagai and Oba) uses a static permittivity of 14.8.", "Aligned by the mean electrostatic potential, HSE06's valence-band top lies 0.55 eV below r²SCAN's, and its conduction-band bottom 0.21 eV above r²SCAN's, whose gap is 2.68 eV with the supercell's settings. Unless it is said below, a deep level stays put while those edges move, so its depth changes by that edge's shift.", "The formation energies and levels are from single points in our DFT code with r²SCAN, at the same k-point, on the structures that VASP relaxed: the perfect cell's and the defect's at charges of +4, +3, +2, +1 and 0. The elements' energies are our DFT code's too, as the chemical potentials are. The structures, the spins and the orbitals that decide which states count are VASP's. So are r²SCAN's own gap and band edges above.", "The level (+4/+2) takes more than one electron at once (negative U), and there the charge +3 lies 0.74 eV higher. The level (+2/0) takes more than one electron at once (negative U), and there the charge +1 lies 0.52 eV higher by a hydrogen-like estimate.", "At a charge of +2, it has 3 N at 1.81 to 1.87 Å and 1 Ge at 2.12 Å, and one Ge atom has moved 1.0 Å away from it. At a charge of +4, it has 5 N at 1.80 to 2.14 Å, and one Ge atom has moved 1.4 Å away from it. At a charge of 0, it has 3 N at 1.81 to 2.03 Å, and one Ge atom has moved 1.3 Å away from it.", "By these energies the crystal can't form from N₂ at 1000 K and 1 bar (−1.03 eV for N), so the growth that needs the least of that gas is taken, whether or not it is the best.", "No run was made at a negative charge, since the search stops where PBEsol shows no level of the defect's own for more electrons, so such a state isn't ruled out.", "The size correction reaches 2.2 eV, so the energy at a charge of +4 is less sure. Only its likeliest places were calculated, so a lower one may have been missed. Only the nearest neighbours are listed, so longer bonds may be left out. HSE06 often makes so wide a gap too narrow, by a few tenths of an eV or, in the widest, by over 2 eV, so levels may lie further from one edge or both than is given, and one just inside the true gap may be missed. The edges' error also passes into the formation energies of charged states, and of those with a shallow or localised carrier.", "At some charges this defect may be lower with a carrier that traps itself beside it, since such a trap wasn't sought at every charge. So the values that this is likeliest to change aren't given, and the others are for the structures that were found.", "The remaining notes are on the crystal's structure and ground state.", "The crystal lies 108 meV per atom above another structure of this formula, one from the Materials Project in space group P31c."]}, "run_times": {"this_property": ["Our DFT code, r²SCAN single point, 7 runs: from 5 s (14 atoms, 4×4×4 k-mesh) to 38 s (84 atoms, 1 k-point) on 4 vCPUs, summing to 2.7 min.", "Our DFT code, HSE06 single point with band energies (14 atoms, 4×4×4 k-mesh, bands at 1 k-point): 16 s on 16 vCPUs (AMD EPYC).", "Our DFT code, r²SCAN single point with band energies (14 atoms, 5×5×5 k-mesh, bands at 4 k-points): 6 s on 4 vCPUs (AMD EPYC).", "Our DFT code, r²SCAN DFPT Γ-point phonons, permittivity and Born charges with their ground state (14 atoms, 5×5×5 k-mesh, further k-points of its own for the field's response): 42 s on 4 vCPUs (AMD EPYC 9R45).", "pydefect, finite-size charge corrections, 22 runs: 1 to 3 s each on 4 vCPUs (AMD EPYC), summing to 44 s.", "Its runs, timed or not, include those on the perfect crystal, and any on an element, but not those behind its hull of competing phases."]}}